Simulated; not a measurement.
{"series": "A free film of monoclinic (P2₁/c) ZrO2 with (001) faces, 6 layers of cations thick, at its crystal's own lattice, bare", "what_changes": "the cell, in which a larger one allows more reconstructions", "about": "These values are gathered from the members' own records, and the series may have further members that aren't given here. A pair of members is compared in the methods that have both. The methods disagree on it if two put it in opposite orders, each by more than any stated margin, and it's otherwise too close to tell if one is within that margin. Signs are counted likewise. A percentage is null where the mean size is within the margin. Agreement between methods doesn't show that they're right.", "quantities": [{"quantity": "the mean surface energy of its two faces, in J/m²", "methods_and_checks": ["Single points, in VASP unless another code is named, on r²SCAN+rVV10 structures that the learned potential PET-MAD searched, at 0 K with static nuclei. One-shot HSE06 is HSE06's energy and levels on r²SCAN+rVV10's orbitals, without self-consistency. r²SCAN+rVV10's bare surface energies, as means over Wulff shapes, against 17 measured on oxides, nearly all by calorimetry on powders: 28% off on average (our mark is 25%), and 7 are too large in size; the changes between them are 79% off (mark 50%), and 37 of 49 go the right way. This missed our marks. The measurements disagree too: monoclinic ZrO2 has 3.45 J/m² by its heat of solution (Radha et al., 2009), and 1.93 by that of adsorbing water (Drazin and Castro, 2015). r²SCAN+rVV10's shifts of the outer atoms, against 18 from diffraction on TiO2, Al2O3, MgO and ZnO: 64% off on average (our mark is 40%), and 12 are too large in size; 16 of 18 have the right sign. This missed our marks. A search with twice the effort, from another seed, found a lower form, by over 0.02 J/m², in 0 of 40 bare films that keep their phase. The largest gain was 0.00 J/m², or 0% of their mean surface energy. The records give the forms so found, but a film with no such start may have missed as much."], "members": [{"member": "1×1", "r²SCAN+rVV10": 1.825, "r²SCAN": 1.58, "PBEsol": 1.547, "LDA": 1.839, "one-shot HSE06": 1.476, "HSE06": 1.476}, {"member": "1×2", "r²SCAN+rVV10": 1.756, "r²SCAN": 1.507, "PBEsol": 1.432, "LDA": 1.711, "one-shot HSE06": 1.363, "HSE06": 1.363}, {"member": "2×1", "r²SCAN+rVV10": 1.809, "r²SCAN": 1.565, "PBEsol": 1.493, "LDA": 1.777, "one-shot HSE06": 1.436, "HSE06": 1.435}], "agreement": {"margin": 0.02, "all methods": {"on_each_member's_sign": {"agree": 3, "disagree": 0}, "on_each_pair's_order": {"agree": 2, "disagree": 0, "too_close_to_tell": 1}}, "r²SCAN against r²SCAN+rVV10": {"on_each_member's_sign": {"agree": 3, "disagree": 0}, "on_each_pair's_order": {"agree": 2, "disagree": 0, "too_close_to_tell": 1}, "mean_difference": -0.246, "mean_absolute_difference_as_percent_of_the_mean_size": 13.7, "mean_absolute_difference_in_changes_between_members_as_percent_of_their_mean_size": 7.2}, "PBEsol against r²SCAN+rVV10": {"on_each_member's_sign": {"agree": 3, "disagree": 0}, "on_each_pair's_order": {"agree": 2, "disagree": 0, "too_close_to_tell": 1}, "mean_difference": -0.306, "mean_absolute_difference_as_percent_of_the_mean_size": 17.0, "mean_absolute_difference_in_changes_between_members_as_percent_of_their_mean_size": 66.7}, "LDA against r²SCAN+rVV10": {"on_each_member's_sign": {"agree": 3, "disagree": 0}, "on_each_pair's_order": {"agree": 2, "disagree": 0, "too_close_to_tell": 1}, "mean_difference": -0.021, "mean_absolute_difference_as_percent_of_the_mean_size": 1.7, "mean_absolute_difference_in_changes_between_members_as_percent_of_their_mean_size": 85.5}, "one-shot HSE06 against r²SCAN+rVV10": {"on_each_member's_sign": {"agree": 3, "disagree": 0}, "on_each_pair's_order": {"agree": 2, "disagree": 0, "too_close_to_tell": 1}, "mean_difference": -0.372, "mean_absolute_difference_as_percent_of_the_mean_size": 20.7, "mean_absolute_difference_in_changes_between_members_as_percent_of_their_mean_size": 63.8}, "HSE06 against r²SCAN+rVV10": {"on_each_member's_sign": {"agree": 3, "disagree": 0}, "on_each_pair's_order": {"agree": 2, "disagree": 0, "too_close_to_tell": 1}, "mean_difference": -0.372, "mean_absolute_difference_as_percent_of_the_mean_size": 20.7, "mean_absolute_difference_in_changes_between_members_as_percent_of_their_mean_size": 63.8}}}, {"quantity": "the film's energy over the compound's usual crystal, in meV per cation", "methods_and_checks": ["Single points, in VASP unless another code is named, on r²SCAN+rVV10 structures that the learned potential PET-MAD searched, at 0 K with static nuclei. One-shot HSE06 is HSE06's energy and levels on r²SCAN+rVV10's orbitals, without self-consistency. r²SCAN+rVV10's bare surface energies, as means over Wulff shapes, against 17 measured on oxides, nearly all by calorimetry on powders: 28% off on average (our mark is 25%), and 7 are too large in size; the changes between them are 79% off (mark 50%), and 37 of 49 go the right way. This missed our marks. The measurements disagree too: monoclinic ZrO2 has 3.45 J/m² by its heat of solution (Radha et al., 2009), and 1.93 by that of adsorbing water (Drazin and Castro, 2015). r²SCAN+rVV10's shifts of the outer atoms, against 18 from diffraction on TiO2, Al2O3, MgO and ZnO: 64% off on average (our mark is 40%), and 12 are too large in size; 16 of 18 have the right sign. This missed our marks. A search with twice the effort, from another seed, found a lower form, by over 0.02 J/m², in 0 of 40 bare films that keep their phase. The largest gain was 0.00 J/m², or 0% of their mean surface energy. The records give the forms so found, but a film with no such start may have missed as much."], "members": [{"member": "1×1", "r²SCAN+rVV10": 509.8, "r²SCAN": 441.2, "PBEsol": 432.0, "LDA": 513.7, "one-shot HSE06": 412.2, "HSE06": 412.2}, {"member": "1×2", "r²SCAN+rVV10": 490.4, "r²SCAN": 420.8, "PBEsol": 400.0, "LDA": 477.9, "one-shot HSE06": 380.7, "HSE06": 380.7}, {"member": "2×1", "r²SCAN+rVV10": 505.1, "r²SCAN": 437.0, "PBEsol": 416.9, "LDA": 496.3, "one-shot HSE06": 401.1, "HSE06": 400.7}], "agreement": {"margin": 3.0, "all methods": {"on_each_member's_sign": {"agree": 3, "disagree": 0}, "on_each_pair's_order": {"agree": 3, "disagree": 0}}, "r²SCAN against r²SCAN+rVV10": {"on_each_member's_sign": {"agree": 3, "disagree": 0}, "on_each_pair's_order": {"agree": 3, "disagree": 0}, "mean_difference": -68.8, "mean_absolute_difference_as_percent_of_the_mean_size": 13.7, "mean_absolute_difference_in_changes_between_members_as_percent_of_their_mean_size": 7.7}, "PBEsol against r²SCAN+rVV10": {"on_each_member's_sign": {"agree": 3, "disagree": 0}, "on_each_pair's_order": {"agree": 3, "disagree": 0}, "mean_difference": -85.5, "mean_absolute_difference_as_percent_of_the_mean_size": 17.0, "mean_absolute_difference_in_changes_between_members_as_percent_of_their_mean_size": 64.9}, "LDA against r²SCAN+rVV10": {"on_each_member's_sign": {"agree": 3, "disagree": 0}, "on_each_pair's_order": {"agree": 3, "disagree": 0}, "mean_difference": -5.8, "mean_absolute_difference_as_percent_of_the_mean_size": 1.7, "mean_absolute_difference_in_changes_between_members_as_percent_of_their_mean_size": 84.5}, "one-shot HSE06 against r²SCAN+rVV10": {"on_each_member's_sign": {"agree": 3, "disagree": 0}, "on_each_pair's_order": {"agree": 3, "disagree": 0}, "mean_difference": -104.0, "mean_absolute_difference_as_percent_of_the_mean_size": 20.7, "mean_absolute_difference_in_changes_between_members_as_percent_of_their_mean_size": 62.4}, "HSE06 against r²SCAN+rVV10": {"on_each_member's_sign": {"agree": 3, "disagree": 0}, "on_each_pair's_order": {"agree": 3, "disagree": 0}, "mean_difference": -104.0, "mean_absolute_difference_as_percent_of_the_mean_size": 20.7, "mean_absolute_difference_in_changes_between_members_as_percent_of_their_mean_size": 62.4}}}, {"quantity": "the film's gap, in eV", "methods_and_checks": ["Single points, in VASP unless another code is named, on r²SCAN+rVV10 structures that the learned potential PET-MAD searched, at 0 K with static nuclei. One-shot HSE06 is HSE06's energy and levels on r²SCAN+rVV10's orbitals, without self-consistency. The crystals' ionisation energies in HSE06, one-shot or self-consistent, against 9 from photoemission on oxides and GaN: 7% off on average (our mark is 10%), and 3 are too large in size; the changes between them are 71% off (mark 50%), and 24 of 27 go the right way. This missed our marks. A search with twice the effort, from another seed, found a lower form, by over 0.02 J/m², in 0 of 40 bare films that keep their phase. The largest gain was 0.00 J/m², or 0% of their mean surface energy. The records give the forms so found, but a film with no such start may have missed as much. One-shot gaps are wider than self-consistent ones by 10% in TiO2, 32% in CeO2, and within 5% of them in our other compounds that had both."], "members": [{"member": "1×1", "r²SCAN+rVV10": 3.96, "one-shot HSE06": 5.15, "HSE06": 5.03}, {"member": "1×2", "r²SCAN+rVV10": 4.33, "one-shot HSE06": 5.52, "HSE06": 5.42}, {"member": "2×1", "r²SCAN+rVV10": 4.27, "one-shot HSE06": 5.5, "HSE06": 5.37}], "agreement": {"margin": 0.05, "all methods": {"on_each_member's_sign": {"agree": 3, "disagree": 0}, "on_each_pair's_order": {"agree": 2, "disagree": 0, "too_close_to_tell": 1}}, "one-shot HSE06 against r²SCAN+rVV10": {"on_each_member's_sign": {"agree": 3, "disagree": 0}, "on_each_pair's_order": {"agree": 2, "disagree": 0, "too_close_to_tell": 1}, "mean_difference": 1.2, "mean_absolute_difference_as_percent_of_the_mean_size": 28.7, "mean_absolute_difference_in_changes_between_members_as_percent_of_their_mean_size": 10.8}, "HSE06 against r²SCAN+rVV10": {"on_each_member's_sign": {"agree": 3, "disagree": 0}, "on_each_pair's_order": {"agree": 2, "disagree": 0, "too_close_to_tell": 1}, "mean_difference": 1.09, "mean_absolute_difference_as_percent_of_the_mean_size": 26.0, "mean_absolute_difference_in_changes_between_members_as_percent_of_their_mean_size": 8.1}}}, {"quantity": "the crystal's ionisation energy through the film's faces, as their mean, in eV", "methods_and_checks": ["Single points, in VASP unless another code is named, on r²SCAN+rVV10 structures that the learned potential PET-MAD searched, at 0 K with static nuclei. One-shot HSE06 is HSE06's energy and levels on r²SCAN+rVV10's orbitals, without self-consistency. The crystals' ionisation energies in HSE06, one-shot or self-consistent, against 9 from photoemission on oxides and GaN: 7% off on average (our mark is 10%), and 3 are too large in size; the changes between them are 71% off (mark 50%), and 24 of 27 go the right way. This missed our marks. A search with twice the effort, from another seed, found a lower form, by over 0.02 J/m², in 0 of 40 bare films that keep their phase. The largest gain was 0.00 J/m², or 0% of their mean surface energy. The records give the forms so found, but a film with no such start may have missed as much. One-shot gaps are wider than self-consistent ones by 10% in TiO2, 32% in CeO2, and within 5% of them in our other compounds that had both."], "members": [{"member": "1×1", "r²SCAN+rVV10": 7.62, "one-shot HSE06": 8.35, "HSE06": 8.33}, {"member": "1×2", "r²SCAN+rVV10": 7.91, "one-shot HSE06": 8.64, "HSE06": 8.65}, {"member": "2×1", "r²SCAN+rVV10": 8.3, "one-shot HSE06": 9.04, "HSE06": 9.07}], "agreement": {"margin": 0.05, "all methods": {"on_each_member's_sign": {"agree": 3, "disagree": 0}, "on_each_pair's_order": {"agree": 3, "disagree": 0}}, "one-shot HSE06 against r²SCAN+rVV10": {"on_each_member's_sign": {"agree": 3, "disagree": 0}, "on_each_pair's_order": {"agree": 3, "disagree": 0}, "mean_difference": 0.733, "mean_absolute_difference_as_percent_of_the_mean_size": 9.2, "mean_absolute_difference_in_changes_between_members_as_percent_of_their_mean_size": 1.5}, "HSE06 against r²SCAN+rVV10": {"on_each_member's_sign": {"agree": 3, "disagree": 0}, "on_each_pair's_order": {"agree": 3, "disagree": 0}, "mean_difference": 0.74, "mean_absolute_difference_as_percent_of_the_mean_size": 9.3, "mean_absolute_difference_in_changes_between_members_as_percent_of_their_mean_size": 8.8}}}, {"quantity": "the mean surface stress, in N/m", "methods_and_checks": ["Single points, in VASP unless another code is named, on r²SCAN+rVV10 structures that the learned potential PET-MAD searched, at 0 K with static nuclei. One-shot HSE06 is HSE06's energy and levels on r²SCAN+rVV10's orbitals, without self-consistency. It hasn't been checked against measurements. A search with twice the effort, from another seed, found a lower form, by over 0.02 J/m², in 0 of 40 bare films that keep their phase. The largest gain was 0.00 J/m², or 0% of their mean surface energy. The records give the forms so found, but a film with no such start may have missed as much."], "members": [{"member": "1×1", "r²SCAN+rVV10": 3.6}, {"member": "1×2", "r²SCAN+rVV10": 0.92}, {"member": "2×1", "r²SCAN+rVV10": 1.69}]}]}